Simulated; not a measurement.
{"formula": "Cs4RbI5", "space_group": "Immm", "property": "relaxed structure and formation energy", "method": {"name": "r²SCAN+rVV10", "program": "our DFT code"}, "notes": ["A learned potential took the relaxation's first steps, and DFT finished it. No distortion of lower symmetry was looked for, except any that an order of spins or orbitals brings, so the crystal may be unstable against one.", "The values with spin–orbit coupling rest on a further run, with no atom moved. All the others leave it out. In our tests on six compounds, our DFT code and VASP differed by 0.01 eV per atom on average in the coupling's effect on the formation energy.", "The hull is built from a list of measured and predicted phases of these elements, in the same method. Most of those were relaxed by a learned potential and then loosely by DFT, which in a few left the potential's cell as it was.", "A label such as Cs1 counts that element's sites, in the structure's order.", "The formation energy is relative to bcc Cs, bcc Rb and solid I₂.", "Our list of phases has no other structure of this formula, so none was compared.", "The gap of a halide in r²SCAN+rVV10 is typically 25 to 35% too narrow, by our tests.", "With spin–orbit coupling a gap in r²SCAN+rVV10 is usually too narrow, so it needn't be nearer the real one than the gap without."], "values": {"formation_energy_eV_per_atom": -1.748, "energy_above_hull_meV_per_atom": 36, "cohesive_energy_eV_per_atom": 2.87, "band_gap_eV": 4.41, "gap_is_direct": true, "least_direct_gap_eV": 4.41, "density_g_per_cm3": 3.78, "volume_Å3_per_atom": 54.94, "magnetic_order": "none", "formation_energy_with_spin_orbit_eV_per_atom": -1.735, "band_gap_with_spin_orbit_eV": 4.11, "least_direct_gap_with_spin_orbit_eV": 4.11, "dimensions_of_bonding": 3, "is_polar": false, "nearest_neighbours_Å": {"Rb–I": 3.68, "Cs–I": 3.8}, "neighbours": {"Cs1": "6 I (2 at 3.81, 2 at 3.83 and 2 at 3.85 Å) [CsI₆ octahedron]", "Cs2": "6 I (2 at 3.80, 2 at 3.81 and 2 at 3.84 Å) [CsI₆ octahedron]", "Rb": "6 I (4 at 3.68 and 2 at 3.81 Å) [RbI₆ octahedron, angles 87 to 93°]", "I1": "4 Cs at 3.80 Å and 2 Rb at 3.81 Å", "I2": "2 Rb at 3.68 Å and 4 Cs (2 at 3.81 and 2 at 3.85 Å)", "I3": "6 Cs (2 at 3.81, 2 at 3.83 and 2 at 3.84 Å)"}, "lowest_mixture_of_other_formulas": [{"formula": "CsI", "space_group": "Pm-3m", "share_of_atoms": 0.8, "formation_energy_eV_per_atom": -1.802, "structure_is_from": "the Materials Project"}, {"formula": "RbI", "space_group": "Fm-3m", "share_of_atoms": 0.2, "formation_energy_eV_per_atom": -1.71, "structure_is_from": "the Materials Project"}], "energy_above_that_mixture_meV_per_atom": 36}, "structure": {"cell": {"a": 5.363, "b": 7.612, "c": 26.919}, "sites": [["Cs", "4i", 0, 0, 0.1965], ["Cs", "4i", 0, 0, 0.4], ["Rb", "2a", 0, 0, 0], ["I", "2d", 0.5, 0, 0.5], ["I", "4j", 0.5, 0, 0.0938], ["I", "4j", 0.5, 0, 0.2981]], "relaxed_in": "r²SCAN+rVV10", "before_relaxation": {"source": "a calculated one from the Alexandria database", "space_group": "Immm", "cell": {"a": 5.488, "b": 7.769, "c": 27.443}, "sites": [["Cs", "4i", 0, 0, 0.1971], ["Cs", "4i", 0, 0, 0.4003], ["Rb", "2a", 0, 0, 0], ["I", "2d", 0.5, 0, 0.5], ["I", "4j", 0.5, 0, 0.0943], ["I", "4j", 0.5, 0, 0.2988]]}}, "notes_on_the_results": {"notes": ["The relaxed crystal is itself among the listed phases, one from Alexandria.", "No moments survive from a start with parallel spins.", "The band gap is direct, at Γ."], "on_the_method": {"known_error": "On compounds with a large volume per atom in our tests, it missed measured formation enthalpies by 0.06 eV per atom and volumes by 1.7% on average. Its competing phases and elements may have used any of our builds. Put on one zero, their energies agreed within 0.13 meV per atom in nine of ten, but about one magnetic run in fifty ended in another state."}}, "run_times": {"relaxation_and_ground_state": ["The learned potential PET-MAD, first guess at the structure, which DFT may not use (10 atoms): 15 s on 4 vCPUs (Intel Xeon).", "Our DFT code, r²SCAN+rVV10 single point, 2 runs (10 atoms, 15 k-points): 11 s and 23 s (spin-polarised) on 4 vCPUs (Intel Xeon).", "Our DFT code, r²SCAN+rVV10 relaxation (10 atoms, 15 k-points, 5 steps): 20 s on 4 vCPUs (Intel Xeon).", "Our DFT code, r²SCAN+rVV10 relaxation (10 atoms, 80 k-points, 2 steps): 6 s on 16 vCPUs (AMD EPYC).", "Our DFT code, r²SCAN+rVV10 single point with band energies (10 atoms, 15 k-points, bands at 38 k-points): 9 s on 16 vCPUs (Intel Xeon).", "Our DFT code, r²SCAN+rVV10 single point with band energies (10 atoms, 15 k-points, bands at 4 k-points): 13 s on 4 vCPUs (Intel Xeon).", "Our DFT code, r²SCAN+rVV10+SOC single point with band energies, 2 runs (10 atoms, 15 k-points): 13 s (bands at 7 k-points) and 22 s (with a search for the band edges over many further k-points) on 16 vCPUs (Intel Xeon).", "Together these used 19 vCPU-minutes."]}}